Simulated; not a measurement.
{"formula": "Ba2CeAlS5", "space_group": "Cmc2_1", "property": "band gap", "method": {"name": "HSE06, without phonons or spin–orbit coupling", "program": "dft", "known_error": "We have no test on such magnets, and in our tests on 44 magnetic insulators of 3d metals HSE06 missed the measured gap by 0.7 eV on average."}, "notes": ["Whether the gap is direct is judged in the zone of the magnetic cell, which is twice as large as the crystal's primitive cell and folds its bands.", "The remaining notes are on the crystal's structure and ground state.", "r²SCAN leaves the 4f electron of trivalent Ce at the Fermi level, which can make an insulator a metal. A partly filled 4f shell has several states in r²SCAN, and a calculation can end in one that is up to 0.1 eV per atom above the lowest.", "r²SCAN+rVV10 can choose the wrong magnetic order, or give one to a crystal that really has none."], "caution": "Some of these results are doubtful; see the notes after them.", "structure": {"cell": {"a": 4.115, "b": 18.032, "c": 13.059}, "sites": [["Ba", "4a", 0, 0.1151, 0], ["Ba", "4a", 0, 0.1288, 0.3497], ["Ce", "4a", 0, 0.1993, 0.6523], ["Al", "4a", 0, 0.4476, 0.2646], ["S", "4a", 0, 0.0335, 0.6763], ["S", "4a", 0, 0.2957, 0.0083], ["S", "4a", 0, 0.3245, 0.3069], ["S", "4a", 0, 0.3495, 0.6728], ["S", "4a", 0, 0.4947, 0.9126]], "relaxed_in": "r²SCAN+rVV10", "starting_structure": "a calculated one from the Alexandria database"}, "values": {"band_gap_eV": 2.64, "gap_type": "direct", "least_direct_gap_eV": 2.64}, "ground_state": {"method": "r²SCAN+rVV10", "program": "dft", "energy_above_hull_meV_per_atom": 37, "band_gap_eV": 0.54, "magnetic_order": "antiferromagnetic", "kind_of_order_is_decided_in_this_method": false}, "notes_on_the_results": {"notes": ["HSE06's result is from a start with the d or f orbitals filled another way.", "From the usual start a spin shrank or turned over, and the run ended within 1 meV per atom of it, with no atom moved.", "The remaining notes are on the crystal's structure and ground state.", "The magnetic order is undecided, since the lowest states are too close to rank with confidence.", "The gap depends on the order: in r²SCAN+rVV10 and on the same k-points, another state, with a net moment of 1.0 μB per formula unit, has a gap that is 0.08 eV narrower."]}, "run_times": {"this_property": ["HSE06 single point with band energies, 2 runs (36 atoms, 6 k-points, bands at 6 k-points, spin-polarised): 18 to 19 min each on 32 vCPUs (Intel Xeon).", "PBEsol+U single point, 2 runs (36 atoms, 4 k-points, spin-polarised): 75 s to 13 min each on 4 vCPUs (Intel Xeon).", "PBEsol+U search for the lowest filling of the orbitals (36 atoms, 4 k-points, spin-polarised, light settings): 4.2 min on 4 vCPUs (Intel Xeon).", "Together these used 21 vCPU-hours."]}}